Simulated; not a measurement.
{"title": "Selective deposition: binding and first reactions of HfI₄ [hafnium tetraiodide] on bare W(110)", "notation": "A star marks what is bound to the surface.", "series": [{"series": "Selective deposition: HfI₄ [hafnium tetraiodide] on each surface", "what_changes": "the surface"}, {"series": "Selective deposition: each precursor on bare W(110)", "what_changes": "the precursor"}], "method": {"slab": "The slab was cut from the bulk crystal, with 4 atomic layers. The lowest 2 are held at the bulk's places. For this record DFT relaxed all but the 32 held atoms of the slab's 64 (W₆₄), in a periodic cell of 10.95 by 10.95 Å at 109° (1.13 nm²) that is 25 Å high.", "dft": "Plane-wave PAW DFT, with a cutoff of 510 eV (around which the plane waves fade out), a 3×3 mesh of k-points centred on Γ, Gaussian smearing of 0.2 eV and a dipole correction. Each gas is one molecule in a box, at the same cutoff. Structures were converged on r²SCAN+rVV10's own forces, to 0.03 eV/Å unless a doubt says otherwise, by our optimiser, in which a learned potential only chooses the next point. Each energy is then a single point with a search for lower electronic states, magnetic ones included. The values in optB88-vdW, rev-vdW-DF2 and RPBE are such single points on r²SCAN+rVV10's structures, and not those methods' own minima or saddles. RPBE has no dispersion term, so can put a state that dispersion binds, as it does a large adsorbed molecule, far too high.", "search_for_poses": "Poses of the whole molecule were proposed by the learned potential PET-MAD-S 1.6.0 and another learned potential, from 208 starts and by brief heating. DFT relaxed 6 of the lowest. The bound state is the lowest that stayed whole, of those and of the reactions' own starts, and a lower one may exist.", "search_for_reactions": "The sorts of reaction were chosen by rule, from the molecule's groups and the face's sites. Each was searched with the potential PET-MAD (PET-MAD-S 1.6, learned from r²SCAN without spin), with D3(BJ) added, from many docked starts at a few sites of each kind and from the lowest poses, by climbing from half-made bonds and by driving them. DFT followed the likeliest paths of the likeliest sorts, going by their tops and by how firmly their products are held. A product is its own path's, and a lower one may lie at another site. A saddle has a negative curvature in DFT, and was followed down on both sides. No barrier was searched for between the gas, the bound state and a path's own start. A lower path, or another reaction altogether, may exist.", "warnings": "The optimiser's points go through the program's interface for dynamics, which can warn of a trajectory's energy whenever the search jumps to an unrelated structure. A real change of electronic state at a given structure shows against its single point, and is then listed as a doubt.", "states": "All of these are r²SCAN+rVV10's, unless a key names another method. An atom's number is its place in the cell, and a bonded neighbour is any atom within about 1.3 times the sum of the covalent radii, which at a saddle can be a mere contact. Energies count from the surface before the step, with any arriving gas far away. An imaginary wavenumber is from DFT's curvature along a direction that the optimiser's model gave, so its size is a lower limit. Where a molecule has no bound empty level, its LUMO is a state of its box. A d band's centre is taken from 10 eV below the Fermi level to 5 eV above. The dipole is the whole cell's, and is positive where its positive end is on top. Lists of vibrations hold the other atoms still, and so can give a smaller imaginary one. Positions are those of the molecule and the atoms that hold it, with the vacuum along +z."}, "known_errors": ["This method's transition states missed our check against measurements: r²SCAN+rVV10 put 18 of 19, mostly of small molecules on silicon and metals, lower against the gas than experiments do, and was off by 0.38 eV on average (76% of their mean size, or 3.7 decades in a rate at 250 °C), and rev-vdW-DF2 by 0.30 eV (59%). A second check judged r²SCAN+rVV10's mean errors by pass marks that we fixed beforehand. Its measurements are mostly of small molecules, and its desorptions mostly of weakly bound ones, near 200 K. The 55 free-energy barriers to desorption from metals were 22% off, mostly too high, which passes, but is no better than guessing one value for all (rev-vdW-DF2 was 30% off, mostly too low, and misses). Without Au and Ag r²SCAN+rVV10's error is 32%, which would miss. The 31 on bare oxides and graphite were 18% off, which passes (rev-vdW-DF2 was 29% off, and misses). The 20 prefactors of desorption were 1.5 decades off, mostly too high, which only just passes, but is no better than guessing one value for all. The 16 free-energy barriers to a first reaction on metals were 26% off, mostly too low, which misses (rev-vdW-DF2 was 26% off, mostly too low, and misses). The 14 free-energy barriers to a layer's decomposition on metals were 51% off, mostly too high, which misses, and is no better than guessing one value for all (rev-vdW-DF2 was 50% off, and misses). The worst was four times too high, in a perfect layer that left its fragments no free site, and 3 more layers gave no value. The 10 chances that a precursor reacts at a collision were 4.2 decades off, too high in 8, which misses, and is no better than guessing one value for all (rev-vdW-DF2 was 4.0 decades off, too high in 8, and misses). About half of those references are our estimates from the dose that saturates a face, whereas the calculation is for its best site. The 12 chances that H₂ or CH₄ reacts at a collision with a metal were 1.6 decades off, too high in 12, which passes (rev-vdW-DF2 was 1.0 decades off, too high in 10, and passes). The 43 full layers' densities were 27% off, which misses. On metals the outcome was right for 42 of 43 molecules that react on heating, and 18 of 27 that leave whole, which misses. Another 5 of its slowest cases hadn't ended. No rate was checked for a precursor of Mo, Ru or Hf, on a native oxide, or for any precursor on a layer.", "In r²SCAN+rVV10, 39 bound states moved by 0.02 eV on average (1% of the binding), and by 0.2 eV at most. The tops of 34 fastest reactions moved by 0.11 eV (11% of the barrier): four were lower by 0.1 to 0.5 eV, and three were higher, the worst by 0.8 and 1.2 eV. Once a slower reaction's top fell by 0.5 eV, which made it the fastest. Both searches share their potentials and their rules for sites, so they can miss the same path.", "Outside the rates, energies are electronic ones, extrapolated to no smearing, with no zero-point, thermal or entropy terms and no spin–orbit coupling. They hold for this slab and coverage, and the slab's size wasn't varied for this case.", "The face is one ideal slab, without steps, defects or impurities other than any that its description names, and it carries one such molecule in each cell.", "These are calculated steps on ideal slabs, and no forecast of whether or where a film grows, even where the methods agree. A rule that we built on such steps called 22 of 50 published cases of selective deposition rightly (44%), where always saying “no selectivity” gets 25."], "binding": {"value": {"quantity": "adsorption energy, which is negative where it binds. With its sign turned it's the barrier to desorption, if none lies in the way of adsorption", "eV": {"r²SCAN+rVV10": -5.53, "optB88-vdW": -4.64, "rev-vdW-DF2": -4.93, "RPBE": -2.66}, "agreement": "The slab's 3 methods with dispersion agree on the sign, and span 0.89 eV, or 16% of r²SCAN+rVV10's value. RPBE, without dispersion, has the same sign as r²SCAN+rVV10."}, "relaxed_poses_above_the_lowest_in_r²SCAN+rVV10_eV": "0.00, 0.00, 0.02, 0.23, 0.23, 0.52 (it reacted). These are the relaxations' own energies, before any search for a lower magnetic state.", "held_by": "4 bonds between its Hf and the face's W and 8 bonds between its I and the face's W", "shortest_distances_Å": {"its Hf to the face's W": 2.75, "its I to the face's W": 2.88}, "its_most_stretched_bond": "Hf–I, by 20%", "states": {"the surface alone": {"bonded_neighbours_Å": {"W52": "10 W at 2.68 to 3.16", "W53": "10 W at 2.68 to 3.16"}, "bader_charges_e": {"W52": -0.06, "W53": -0.06}, "work_function_eV": 4.99, "d_band_centres_from_the_fermi_level_eV": {"W52": -0.2, "W53": -0.2}, "dipole_e_Å": 0.06}, "the free molecule": {"bonded_neighbours_Å": {"Hf65": "I68 2.66, I67 2.66, I69 2.66, I66 2.66"}, "bader_charges_e": {"Hf65": 2.0}, "homo_lumo_gap_eV": {"r²SCAN+rVV10": 3.94}}, "the bound molecule": {"bonded_neighbours_Å": {"W52": "10 W at 2.69 to 3.22, Hf65 2.75, I67 2.89", "W53": "10 W at 2.69 to 3.22, Hf65 2.75, I68 2.89", "Hf65": "W52 2.75, W53 2.75, W56 3.06, W49 3.10, I66 2.84, I69 2.90, I68 3.18, I67 3.19"}, "bader_charges_e": {"W52": -0.11, "W53": -0.11, "Hf65": 1.41, "sum over the atoms from the gas": -0.61}, "work_function_eV": 3.98, "dipole_e_Å": 0.69}}, "vibrations": {"method": "r²SCAN+rVV10, harmonic, with imaginary wavenumbers written as negative", "moving_atoms": "HfI4", "zero_point_energy_less_the_reactants_eV": 0.01, "wavenumbers_per_cm": [159, 148, 119, 115, 112, 85, 81, 75, 75, 62, 59, 58, 43, 34, 32]}, "positions_Å": "W49 3.68 5.14 12.77; W51 5.50 -0.05 12.66; W52 4.54 2.56 12.64; W53 6.40 5.19 12.64; W56 7.29 2.59 12.68; W57 9.18 5.16 12.66; W58 8.20 7.76 12.63; W63 2.72 0.01 12.63; Hf65 5.55 3.82 14.87; I66 3.32 5.40 15.65; I67 4.13 0.97 15.01; I68 7.76 6.11 15.01; I69 7.87 2.17 15.46"}, "reactions": [{"sort": "scission of its Hf–I bond", "equation": "HfI₄ → HfI₃* + I*", "reacting_bonds": {"where_the_path's_search_began": "over one W atom", "bonds_to_break": ["Hf65–I67"], "pairs_that_the_search_drew_together": ["Hf65–W52", "I67–W52"]}, "outcome": "One saddle was found on the path.", "doubts": ["Some of these results are doubtful; see the notes after them."], "values": [{"quantity": "barrier, from the bound molecule to the highest saddle", "eV": {"r²SCAN+rVV10": 0.34, "optB88-vdW": 0.17, "rev-vdW-DF2": 0.22, "RPBE": 0.17}, "agreement": "The slab's 3 methods with dispersion span 0.17 eV, or 50% of r²SCAN+rVV10's value."}, {"quantity": "energy of the highest saddle, from the reactants apart", "eV": {"r²SCAN+rVV10": -5.19, "optB88-vdW": -4.47, "rev-vdW-DF2": -4.7, "RPBE": -2.49}, "agreement": "The slab's 3 methods with dispersion agree on the sign, and span 0.72 eV, or 14% of r²SCAN+rVV10's value. RPBE, without dispersion, has the same sign as r²SCAN+rVV10."}, {"quantity": "reaction energy with all the products on the surface, from the reactants apart", "eV": {"r²SCAN+rVV10": -5.5, "optB88-vdW": -4.68, "rev-vdW-DF2": -4.94, "RPBE": -2.72}, "agreement": "The slab's 3 methods with dispersion agree on the sign, and span 0.82 eV, or 15% of r²SCAN+rVV10's value. RPBE, without dispersion, has the same sign as r²SCAN+rVV10."}], "notes": ["In the potential, 7 of the 17 paths that were found reached the product with no saddle."], "states": [{"state": "the path's start", "is": "a minimum", "energy_eV": -5.53, "lengths_Å": {"Hf65–I67": 3.19, "Hf65–W52": 2.75, "I67–W52": 2.89}, "bonded_neighbours_Å": {"W52": "10 W at 2.69 to 3.22, Hf65 2.75, I67 2.89", "Hf65": "W53 2.75, W52 2.75, W56 3.06, W49 3.10, I66 2.84, I69 2.90, I68 3.19, I67 3.19", "I67": "W52 2.89, W51 2.90, W63 2.93, Hf65 3.19"}, "bader_charges_e": {"W52": -0.11, "Hf65": 1.41, "I67": -0.47, "sum over the atoms from the gas": -0.61}, "work_function_eV": 3.98, "dipole_e_Å": 0.68, "other_bonds_since_the_reactants": "W49–Hf65, W49–I66, W51–I67, W53–Hf65, W53–I68, W56–Hf65, W56–I69, W57–I68 and 2 more formed"}, {"state": "the saddle", "is": "a saddle", "energy_eV": -5.19, "lengths_Å": {"Hf65–I67": 4.06, "Hf65–W52": 2.73, "I67–W52": 3.64}, "imaginary_wavenumber_per_cm": 51, "bonded_neighbours_Å": {"W52": "10 W at 2.66 to 3.21, Hf65 2.73", "Hf65": "W52 2.73, W53 2.76, W49 3.06, W56 3.06, I66 2.84, I69 2.87, I68 3.32", "I67": "W63 2.84, W51 2.85"}, "bader_charges_e": {"W52": -0.19, "Hf65": 1.36, "I67": -0.46, "sum over the atoms from the gas": -0.64}, "work_function_eV": 4.11, "dipole_e_Å": 0.6, "other_bonds_since_the_reactants": "W49–Hf65, W49–I66, W51–I67, W53–Hf65, W53–I68, W56–Hf65, W56–I69, W57–I68 and 2 more formed, and Hf65–I68 parted"}, {"state": "the path's end", "is": "a minimum", "energy_eV": -5.5, "lengths_Å": {"Hf65–I67": 4.98, "Hf65–W52": 2.73, "I67–W52": 4.27}, "bonded_neighbours_Å": {"W52": "10 W at 2.67 to 3.21, Hf65 2.73", "Hf65": "W52 2.73, W53 2.75, W49 3.03, W56 3.08, I66 2.85, I69 2.86, I68 3.33", "I67": "W62 2.86, W63 2.86, W51 2.87"}, "bader_charges_e": {"W52": -0.23, "Hf65": 1.34, "I67": -0.44, "sum over the atoms from the gas": -0.66}, "work_function_eV": 4.03, "dipole_e_Å": 0.65, "other_bonds_since_the_reactants": "W49–Hf65, W49–I66, W51–I67, W53–Hf65, W53–I68, W56–Hf65, W56–I69, W57–I68 and 3 more formed, and Hf65–I68 parted"}], "vibrations_at_its_top": {"method": "r²SCAN+rVV10, harmonic, with imaginary wavenumbers written as negative", "moving_atoms": "HfI4", "zero_point_energy_less_the_reactants_eV": 0.01, "wavenumbers_per_cm": [161, 149, 120, 118, 117, 82, 76, 70, 68, 64, 61, 45, 34, 31, -50]}, "positions_Å": {"the saddle": "W49 3.68 5.14 12.77; W51 5.49 -0.03 12.65; W52 4.54 2.57 12.60; W53 6.40 5.19 12.66; W56 7.27 2.59 12.71; W57 9.18 5.15 12.67; W58 8.19 7.76 12.63; W63 2.71 0.03 12.66; Hf65 5.46 3.80 14.86; I66 3.23 5.39 15.63; I67 4.09 -0.01 15.13; I68 7.81 6.14 14.98; I69 7.74 2.18 15.54", "the path's end": "W49 3.68 5.14 12.76; W51 5.49 -0.01 12.64; W52 4.54 2.56 12.61; W53 6.39 5.18 12.66; W56 7.27 2.58 12.72; W57 9.18 5.14 12.66; W58 8.19 7.76 12.63; W62 3.67 -2.61 12.64; W63 2.70 0.03 12.67; Hf65 5.43 3.83 14.86; I66 3.19 5.41 15.63; I67 4.11 -0.98 14.95; I68 7.82 6.14 14.97; I69 7.65 2.17 15.58"}, "notes_on_the_results": {"doubts": ["By the path's end, W49–Hf65, W53–Hf65, W53–I68, W56–Hf65, W57–I68 and W58–I68 formed, and Hf65–I68 parted too. The energies include that."]}}], "rates": {"about": "Rates are by transition-state theory, from each named method's energies on r²SCAN+rVV10's structures, with a value for each temperature. The spread is the range of the methods' logarithms. rev-vdW-DF2 and optB88-vdW are close kin, so their agreement shows little. Gases are ideal, with their translation, rigid rotation, symmetry number and spin. Calculated vibrations are r²SCAN+rVV10's harmonic ones, of the whole molecule and of the surface's light atoms that it engages. A small imaginary one counts as real, and any under 50 cm⁻¹ is raised to that. Every site is taken to cover 0.2 nm², to match the calculated one, to ignore its neighbours and to trap each molecule that strikes it while it's empty. Desorption follows from that by detailed balance. “At once” marks a constant over kT/h, about 10¹³ s⁻¹, where this theory fails and no spread is given. A reaction's rate is how fast an unreacted site is converted for good, if that were its only reaction. A product can fall back until its by-product leaves, or until a further step uses it up, which is assumed to take a second. Only the time that a site spends unreacted is counted, so a rate can exceed that step's. The rate includes the wait for a molecule, so it can't exceed the collisions, and methods that all reach that limit may still differ on the barrier. Tunnelling, other conformers and a weakly bound molecule's free gliding are left out, so the spread isn't the whole error. These are single steps on an ideal face, and not rates of growth.", "celsius": [150, 250, 350, 450], "gas_pressure_Pa": 10, "log10_collisions_with_a_site_per_second": [4.0, 3.9, 3.9, 3.9], "the_whole_molecule": {"vibrations": "calculated", "entropy_of_adsorption_J_per_mol_K_at_250_C_and_1_bar": -196, "desorption": {"log10_prefactor_per_second_at_250_C": 18.0, "arrhenius_activation_energy_eV_at_250_C": {"r²SCAN+rVV10": 5.42, "rev-vdW-DF2": 4.81, "optB88-vdW": 4.53}, "log10_rate_constant_per_second": {"r²SCAN+rVV10": [-46.6, -34.3, -25.9, -19.9], "rev-vdW-DF2": [-39.4, -28.4, -21.0, -15.6], "optB88-vdW": [-36.0, -25.7, -18.7, -13.7], "spread": [10.6, 8.6, 7.2, 6.2]}}, "log10_share_of_sites_taken_if_it_did_not_react": {"r²SCAN+rVV10": [0.0, 0.0, 0.0, 0.0], "rev-vdW-DF2": [0.0, 0.0, 0.0, 0.0], "optB88-vdW": [0.0, 0.0, 0.0, 0.0], "spread": [0.0, 0.0, 0.0, 0.0]}}, "reactions": [{"equation": "HfI₄ → HfI₃* + I*", "note": "By r²SCAN+rVV10 at 150 °C its product mostly falls back, so its rate rests on the assumed further step, and would be higher if that is quicker, as when its parts move apart on the metal or one of them desorbs.", "vibrations": "calculated", "over_its_transition_state_from_the_bound_molecule": {"log10_prefactor_per_second_at_250_C": 12.3, "arrhenius_activation_energy_eV_at_250_C": {"r²SCAN+rVV10": 0.34, "rev-vdW-DF2": 0.22, "optB88-vdW": 0.17}, "log10_rate_constant_per_second": {"r²SCAN+rVV10": [8.2, 9.0, 9.5, 9.9], "rev-vdW-DF2": [9.6, 10.1, 10.5, 10.7], "optB88-vdW": [10.2, 10.6, 10.9, 11.1], "spread": [2.0, 1.6, 1.4, 1.2]}}, "log10_reverse_rate_constant_per_second": {"r²SCAN+rVV10": [8.7, 9.4, 9.8, 10.2], "rev-vdW-DF2": [9.5, 10.0, 10.4, 10.6], "optB88-vdW": [9.8, 10.3, 10.6, 10.8], "spread": [1.1, 0.9, 0.8, 0.6]}, "log10_rate_of_first_reaching_its_product_per_site_per_second": {"r²SCAN+rVV10": [4.0, 3.9, 3.9, 3.9], "rev-vdW-DF2": [4.0, 3.9, 3.9, 3.9], "optB88-vdW": [4.0, 3.9, 3.9, 3.9], "spread": [0.0, 0.0, 0.0, 0.0]}, "log10_rate_per_site_per_second": {"r²SCAN+rVV10": [-0.4, -0.3, -0.3, -0.3], "rev-vdW-DF2": [0.2, 0.1, 0.1, 0.1], "optB88-vdW": [0.4, 0.3, 0.3, 0.3], "spread": [0.8, 0.6, 0.6, 0.6]}}]}, "run_times": ["placing of the adsorbate's starts, by geometry alone: 2 s on 4 vCPUs (AMD EPYC).", "relaxations with a learned potential, and not DFT, 2 runs (69 atoms): 1 to 23 s each on one shared H100.", "anneals by molecular dynamics, and relaxations with a learned potential, and not DFT, 2 runs (69 atoms): 31 to 79 s each on one shared H100.", "search for poses with the learned potential PET-MAD-S 1.6.0 and D3 (69 atoms): 470 s on 16 vCPUs (AMD EPYC).", "r²SCAN+rVV10 relaxation, with the learned potential PET-MAD choosing the steps, 8 runs (64 to 69 atoms): 85 to 325 s each on 16 vCPUs (AMD EPYC).", "r²SCAN+rVV10 single point, with a search for lower electronic states, 6 runs (64 to 69 atoms): 524 to 781 s each on 16 vCPUs (AMD EPYC).", "r²SCAN+rVV10 relaxation of a molecule in the DFT code, with the learned potential PET-MAD choosing the steps (5 atoms): 16 s on 8 vCPUs (AMD EPYC).", "r²SCAN+rVV10 single point of a molecule in the DFT code, with a search for lower electronic states (5 atoms): 25 s on 8 vCPUs (AMD EPYC).", "search for the step's paths with the learned potential PET-MAD and D3(BJ) (69 atoms): 687 s on 16 vCPUs (Intel Xeon).", "r²SCAN+rVV10 search for saddles and their ends in the DFT code, with the learned potential PET-MAD choosing the steps (69 atoms): 6,680 s on 16 vCPUs (AMD EPYC).", "rev-vdW-DF2 single point of a molecule in the DFT code, with a search for lower electronic states (5 atoms): 19 s on 8 vCPUs (AMD EPYC).", "optB88-vdW single point of a molecule in the DFT code, with a search for lower electronic states (5 atoms): 19 s on 8 vCPUs (AMD EPYC).", "RPBE single point of a molecule in the DFT code, with a search for lower electronic states (5 atoms): 11 s on 8 vCPUs (AMD EPYC).", "rev-vdW-DF2 single point, with a search for lower electronic states, 2 runs (64 to 69 atoms): 237 to 375 s each on 16 vCPUs (AMD EPYC).", "optB88-vdW single point, with a search for lower electronic states, 2 runs (64 to 69 atoms): 236 to 340 s each on 16 vCPUs (AMD EPYC).", "RPBE single point, with a search for lower electronic states, 2 runs (64 to 69 atoms): 229 to 1,313 s each on 16 vCPUs (AMD EPYC, Intel Xeon).", "rev-vdW-DF2 single points on 3 structures in the DFT code, with a search for lower electronic states (69 atoms): 1,215 s on 16 vCPUs (Intel Xeon).", "optB88-vdW single points on 3 structures in the DFT code, with a search for lower electronic states (69 atoms): 1,100 s on 16 vCPUs (AMD EPYC).", "RPBE single points on 3 structures in the DFT code, with a search for lower electronic states (69 atoms): 1,322 s on 16 vCPUs (AMD EPYC).", "r²SCAN+rVV10 force constants by finite differences in the DFT code, 3 runs (69 atoms): 1,272 to 1,343 s each on 16 vCPUs (AMD EPYC).", "r²SCAN+rVV10 force constants by finite differences in the DFT code (5 atoms): 155 s on 8 vCPUs (AMD EPYC)."]}